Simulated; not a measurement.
{"formula": "K2TlScBr6", "space_group": "R3", "property": "Bader charges", "method": {"name": "r²SCAN+rVV10, with Bader's analysis of the density", "program": "our DFT code", "known_error": "In our tests on over 100 crystals, our DFT code's and VASP's mean charges of an element differed by 0.01 e in the median, and by about 0.3 e at most, in perchlorates, where our DFT code's match a calculation with all the electrons."}, "notes": ["A Bader charge is not an oxidation state: in a salt it's usually smaller, and in an alloy it also counts how the atoms share the space.", "Our own script averages the atoms' charges, and gives any maximum of the density on a bond between two like atoms of a non-metal or metalloid to those atoms.", "The values leave out spin–orbit coupling.", "The remaining notes are on the crystal's structure and ground state.", "The gap of a halide in r²SCAN+rVV10 is typically 25 to 35% too narrow, by our tests."], "structure": {"cell": {"a": 7.937, "c": 19.385}, "sites": [["K", "3a", 0, 0, 0], ["K", "3a", 0, 0, 0.4847], ["Tl", "3a", 0, 0, 0.2104], ["Sc", "3a", 0, 0, 0.7018], ["Br", "9b", 0.0351, 0.4142, 0.4438], ["Br", "9b", 0.0788, 0.6935, 0.2859]], "relaxed_in": "r²SCAN+rVV10", "starting_structure": "a calculated one from the Alexandria database"}, "values": {"mean_charges_e": {"K": 0.86, "Tl": 0.69, "Sc": 1.93, "Br": -0.73}, "mean_basin_volumes_Å3": {"K": 22.6, "Tl": 31.8, "Sc": 10.4, "Br": 42.1}}, "ground_state": {"method": "r²SCAN+rVV10", "program": "our DFT code", "energy_above_hull_meV_per_atom": 46, "magnetic_order": "none"}, "notes_on_the_results": {"notes": ["The basins leave out 3% of the cell, where the density is under 0.001 electrons per bohr³."]}, "run_times": {"this_property": ["Our DFT code, r²SCAN+rVV10 single point with Bader charges (10 atoms, 5×5×5 k-mesh): 52 s on 4 vCPUs (AMD EPYC)."]}}